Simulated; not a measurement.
{"formula": "CaIn2F8", "space_group": "C2/m", "property": "point defect", "of": {"defect": "La on Ca's site"}, "method": {"name": "r²SCAN supercell at one k-point, searched from several starting structures in PBEsol, corrected for its size, and set against HSE06's band edges", "program": "VASP 6.6.1, with our DFT code for the band edges and the permittivity, and pydefect 0.10.1 for the correction"}, "notes": ["Charges from +1 to −1 were calculated, in a supercell of 88 atoms whose images lie 11.5 Å apart. There, at one mean-value k-point, away from Γ, VASP relaxed ten defect structures with PBEsol, and then, with r²SCAN, the best at each charge that the defect held. A relaxation stops, often at its first step in the second functional, once it is predicted to gain under 4 meV more in the first or 8 meV in the second, and that gain is counted. One that runs out of steps may have up to 50 meV left. The size correction (after Kumagai and Oba) uses a static permittivity of 5.0 to 10.6 by axis.", "Only the nearest neighbours are listed, so longer bonds may be left out.", "The remaining notes are on the crystal's structure and ground state.", "The gap of a halide in r²SCAN is typically 25 to 35% too narrow, by our tests."], "caution": "Some of these results are doubtful; see the notes after them.", "values": {"stable_charges": null, "transition_levels": null, "formation_energy_with_fermi_level_at_valence_band_top_eV": null, "formation_energy_with_fermi_level_in_mid_gap_eV": null}, "structure": {"cell": {"a": 8.886, "b": 6.689, "c": 5.512, "beta": 103.21}, "sites": [["Ca", "2a", 0, 0, 0], ["In", "4i", 0.3192, 0, 0.5561], ["F", "4i", 0.1883, 0, 0.811], ["F", "4i", 0.438, 0, 0.2683], ["F", "8j", 0.1433, 0.1921, 0.3206]], "relaxed_in": "r²SCAN", "starting_structure": "a calculated one from the Alexandria database"}, "ground_state": {"method": "r²SCAN", "program": "our DFT code", "energy_above_hull_meV_per_atom": 33, "magnetic_order": "none"}, "notes_on_the_results": {"notes": ["The band edges are HSE06's, by our DFT code, 6.9 eV apart. Aligned by the mean electrostatic potential, HSE06's valence-band top lies 1.09 eV below r²SCAN's, and its conduction-band bottom 0.37 eV above r²SCAN's, whose gap is 5.45 eV with the supercell's settings. Unless it is said below, a deep level stays put while those edges move, so its depth changes by that edge's shift.", "The defect's levels aren't settled, since at a charge of −1 the whole cell rearranged. Started from the same rearrangement, the perfect supercell gains nothing that matters in PBEsol, so the rearrangement is the defect's own, and reaches too far for this cell.", "The study goes on without counting those runs of the defect, so none of the numbers below is settled. That leaves no calculated state at a charge of −1, though one there may be stable. It may lie far lower, so any formation energy below may be far too high, and any charge beyond those that were calculated is a guess. As the Fermi level rises through the gap, the defect's charge goes from +1 to 0. (+1/0) lies 5.73 eV above the valence-band top and 1.17 eV below the conduction-band bottom: its electron traps itself on a single In (one with 7 F neighbours). That comes from the closed shell's own orbital, counted from the band edge, which avoids the self-interaction that spreads such a carrier. This level moves with that edge, so HSE06's shift is no part of its depth.", "At a charge of +1, it has 6 F at 2.23 to 2.39 Å, where Ca had 6 F at 2.16 to 2.32 Å. At a charge of 0 the defect has the trapped electron. 56% of its orbital is on one In, with 9% on one F nearby. The In's 7 bonds to F, of 2.05 to 2.18 Å, lengthen by between 0.11 and 0.31 Å.", "Formation energy, not settled: −1.31 eV with the Fermi level in mid-gap (−4.76 eV at the valence-band top and 0.97 eV at the conduction-band bottom), under the conditions of growth that favour the defect most, with chemical potentials, counted from the elements at 0 K, of −6.86 eV for La and −5.29 eV for Ca, in equilibrium with solid CaF₂ from the Materials Project, solid InF₃ from the Materials Project, solid InF₂ from Alexandria and solid LaF₃ from the Materials Project. Where the energy is below zero, the defect would form until it had moved the Fermi level. These energies put the crystal 33 meV per atom above its competing phases of other formulas, so it is taken as level with them, which narrows the chemical potentials' range or fixes them.", "At a charge of 0 the defect can capture a hole from the valence-band top, which frees 5.73 eV. Its luminescence isn't settled, since its levels aren't, so these numbers are only for information. The atoms then move, by 6.7 amu^½ Å in mass-weighted distance, and give 2.22 eV to phonons, so the emission peaks at 3.51 eV. Of that relaxation, 0.55 eV is the correction for the cell's size, mostly for the ions' polarisation beyond it. The motion and its forces are only those within the cell. By the forces that set off that motion, the phonons' mean energy is 42 meV, and so the Huang–Rhys factor is 53. That makes the band 0.72 eV wide at half its height in the cold, and 0.88 eV at 300 K. The two states' parabolas cross 1.4 eV up, which is the classical barrier to capture without light. Any error in HSE06's gap passes into these energies.", "At a charge of −1 at least one starting structure didn't settle, or rearranged the whole cell, and is left out. Where La has a partly filled d or f shell, its levels are less sure, since r²SCAN misplaces such a shell. At a charge of −1 the extra electrons spread widely from each of the search's usual starting structures that settled in PBEsol, whose conduction band lies too low. So four distorted starting structures were relaxed again at a k-point where that band lies 0.32 eV higher. The lowest structure that kept those electrons localised is the best at that charge back at the usual k-point, but its distortion reaches too far for this cell. A DX centre isn't ruled out.", "These further numbers aren't settled. A state at a charge of −1 isn't counted, since the whole cell rearranged. If it is counted, then by r²SCAN's own states, at +1 and −1, without the trapped one, (+1/−1) lies 0.74 eV below the conduction-band bottom."], "on_the_method": {"known_error": "Twenty donors' levels were 0.15 eV from measured ones on average, but the seven deeper than 0.1 eV were 0.4 off and the worst 1.4; formation energies were 0.5 eV off for Schottky and Frenkel pairs, nearly all in halides, and a like calculation of neutral oxygen vacancies was 0.8 eV off."}}, "run_times": {"this_property": ["Our DFT code, r²SCAN single point (11 atoms, 60 k-points): 13 s on 4 vCPUs (Intel Xeon).", "Our DFT code, HSE06 single point (11 atoms, 36 k-points): 15 s on 16 vCPUs (AMD EPYC).", "Our DFT code, r²SCAN single point with band energies (11 atoms, 147 k-points, bands at 4 k-points): 11 s on 4 vCPUs (Intel Xeon).", "Our DFT code, r²SCAN DFPT Γ-point phonons, permittivity and Born charges with their ground state (11 atoms, 60 k-points, further k-points of its own for the field's response): 20 s on 16 vCPUs (AMD EPYC).", "pydefect, finite-size charge corrections, 19 runs: 2 to 3 s each on 4 vCPUs, summing to 48 s.", "Its runs, timed or not, include those on the perfect crystal, and any on an element, but not those behind its hull of competing phases."]}}